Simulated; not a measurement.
{"formula": "GaSb", "space_group": "F-43m", "property": "barrier to an ion's migration", "of": {"ion": "Ga", "charge": 3, "mechanism": "vacancy", "path": "the easiest"}, "method": {"name": "r²SCAN+rVV10 in a supercell, on paths from nudged elastic bands in the learned potential PET-MAD", "program": "The DFT code, with UPET 0.3.1 and ASE 3.30 for the paths"}, "notes": ["The barrier is the least energy, above the lowest form of one isolated vacancy, at which the hops that were found join into an endless path. The energy to make the vacancy, its binding to other defects, and zero-point motion are left out.", "The potential's own values and the size corrections come from structures that the learned potential PET-MAD relaxed and DFT didn't. The potential was trained on r²SCAN, and has no notion of charge.", "Each energy has its own size correction, for the strain between the defect and its periodic copies, which the potential finds in a cell of 324 atoms. By a sum over point charges, the charge's interaction with its copies makes the barrier too high by about 1.4 eV divided by the static permittivity, which wasn't calculated.", "Fixed settings of the search for hops, unless a run says otherwise: BFGS relaxes the defect's forms to 0.015 eV/Å or for 150 steps, whichever comes first. A band starts with 5 to 9 images between its ends, and has springs of 1 eV/Å² and the improved tangent. FIRE moves it to 0.3 eV/Å or for 25 steps, and then, with its top image climbing and looser limits for the others, to 0.04 eV/Å or for 80 steps. A band that passes a resting place is split there. A top image that hasn't settled is then moved on its own, by BFGS. A hop is given up if its ends relax to other places, if over 0.12 eV/Å is left on its top image, or if an atom jumps over 2.2 Å between images. In a larger cell BFGS relaxes each form and saddle to 0.01 eV/Å or for 110 steps, with a saddle kept from moving along its band. Any band still running 120 minutes into the search is stopped, and so is any relaxation at 180 minutes.", "Fixed settings of DFT's correction of a hop: it takes up to 10 quasi-Newton steps, which start from the potential's force constants and move no atom over 0.2 Å. They end once the next is predicted to change the energy by under 0.02 eV, or 0.06 after the last that is allowed, and that change is added. A saddle whose first forces reach 0.15 eV/Å (rms) is also tested by a step off it.", "The values leave out spin–orbit coupling.", "The remaining notes are on the crystal's structure and ground state.", "Without spin–orbit coupling, a narrow gap in r²SCAN+rVV10 of a compound of Sb, Te, Hg or Tl can be too wide as well as too narrow.", "With spin–orbit coupling a gap in r²SCAN+rVV10 is usually too narrow, so it needn't be nearer the real one than the gap without."], "caution": "Some of these results are doubtful; see the notes after them.", "structure": {"cell": {"a": 6.104}, "sites": [["Ga", "4a", 0, 0, 0], ["Sb", "4c", 0.25, 0.25, 0.25]], "relaxed_in": "r²SCAN+rVV10", "starting_structure": "a calculated one from the Materials Project"}, "values": {"barrier_eV": 1.5, "path_crosses_the_crystal": "in all three directions", "hops_calculated_in_DFT": [{"between": "two Ga sites", "length_Å": 4.32, "direction": "along ⟨110⟩", "saddle_above_the_lowest_form_eV": 1.5}], "neighbours_of_the_moving_ion": {"at_the_limiting_saddle": "3 Sb at 2.58 to 2.70 Å, 2 more Sb at 3.46 Å and 2 Ga at 3.63 Å", "nearest_other_atom_there": "Sb at 3.68 Å", "nearest_Sb_there_had_they_not_moved": "2.21 to 2.75 Å", "nearest_Sb_when_it_is_on_its_lattice_site": "4 at 2.64 Å"}, "size_correction_in_the_barrier_eV": 0.09, "by_the_learned_potential_alone": {"barrier_eV": 1.68, "energies_along_the_limiting_hop_without_size_correction_eV": [0.0, 0.26, 0.93, 1.43, 1.57, 1.59, 1.3, 0.39, 0.0], "limiting_hop_bows_by_Å": 0.8}}, "ground_state": {"method": "r²SCAN+rVV10", "program": "dft", "energy_above_hull_meV_per_atom": 0, "magnetic_order": "none"}, "notes_on_the_results": {"notes": ["The supercell has 54 atoms and repeats every 12.9 Å, with the crystal's lattice held. The vacancy is made by removing Ga³⁺, against a uniform background charge, so no polaron goes with it. A real vacancy may take a lower charge than that.", "On the potential's vacancy and saddle, r²SCAN+rVV10 found forces of 0.15 eV/Å (rms). Relaxing them in r²SCAN+rVV10 moved atoms by up to 0.34 Å. That took 1 step for the vacancy and 3 steps for the saddle.", "In the supercell the potential has 1.59 eV for the saddle that limits its own easiest path, and on the same structures, with no atom moved, a second potential, PET-OMat, has 1.25 eV.", "The search follows a limited number of forms and hops, and can miss a lower path. Of 2 candidate hops, 1 was followed to a saddle."]}, "run_times": {"this_property": ["The learned potential PET-MAD, relaxations and nudged elastic bands for a vacancy's hops (53 atoms, at least 1 path, minima and saddles relaxed again with 323 atoms): 1.8 min on 16 vCPUs (AMD EPYC).", "The learned potential PET-MAD, finite-difference Hessian to precondition DFT's steps, 2 runs (53 atoms): 28 to 31 s each on 4 vCPUs (Intel Xeon).", "r²SCAN+rVV10 single point, 2 runs (53 atoms, 4 k-points, charged cell): 3.8 to 6.8 min each on 4 vCPUs (Intel Xeon).", "r²SCAN+rVV10 single point, 5 runs (53 atoms, 4 k-points, charged cell): 81 to 91 s each on 16 vCPUs, summing to 7.0 min.", "Together these used 3.1 vCPU-hours."]}}